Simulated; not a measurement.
{"formula": "Sc2Pd2Ge3", "space_group": "Cmcm", "property": "plasma frequency and Fermi velocity", "method": {"name": "r²SCAN", "program": "The DFT code and BoltzTraP2 26.3.1", "known_error": "In our tests on 28 metals, its plasma frequencies missed the measured ones by 13% in the median and were mostly too high, most of all in the magnets Fe and FeSn, at 1.7 and 2.6 times the measured."}, "notes": ["BoltzTraP2 interpolated the bands from 2576 irreducible k-points. The sums over the Fermi surface are at 300 K, without spin–orbit coupling. The plasma frequency is Drude's, unscreened. All electrons are taken to have one mean free path λ, which isn't calculated. Correlations that make electrons heavier are left out."], "structure": {"cell": {"a": 4.027, "b": 17.623, "c": 6.926}, "sites": [["Sc", "4c", 0, 0.0525, 0.25], ["Sc", "4c", 0, 0.8462, 0.25], ["Pd", "8f", 0, 0.306, 0.5472], ["Ge", "4c", 0, 0.224, 0.25], ["Ge", "8f", 0, 0.4372, 0.0675]], "relaxed_in": "r²SCAN", "starting_structure": "a calculated one from the Alexandria database"}, "values": {"plasma_frequency_eV": 2.53, "rms_fermi_velocity_1e5_m_per_s": 2.97, "resistivity_times_mean_free_path_1e-16_ohm_m2": 26.1, "lowest_plasma_frequency_eV": 1.96, "highest_plasma_frequency_eV": 3.22, "resistivity_times_mean_free_path_along_best_axis_1e-16_ohm_m2": 17.9, "resistivity_times_mean_free_path_along_worst_axis_1e-16_ohm_m2": 39.4}, "ground_state": {"method": "r²SCAN", "program": "dft", "energy_above_hull_meV_per_atom": 64, "magnetic_order": "none"}, "notes_on_the_results": {"notes": ["The plasma frequency is 3.22 eV along a, 2.23 along b and 1.96 along c, with a root mean square of 2.53. On their own k-mesh, these sums have 0.49 states per eV and atom at the Fermi level.", "The resistivity times λ is 17.9 × 10⁻¹⁶ Ω m² along a, 29.6 along b and 39.4 along c, with a harmonic mean of 26.1."]}, "run_times": {"this_property": ["r²SCAN single point with band energies, 11 runs (14 atoms, 200 k-points): from 11 s (bands at 80 k-points) to 57 s (bands at 320 k-points) on 16 vCPUs, summing to 6.6 min.", "BoltzTraP2, band interpolation and Boltzmann transport, 5 runs (14 atoms, 7 bands): from 2 s (156 irreducible k-points) to 37 s (2,576 irreducible k-points) on 4 vCPUs (AMD EPYC), summing to 51 s.", "Together these used 1.8 vCPU-hours."]}}